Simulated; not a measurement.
{"formula": "Cs4Re6S13", "space_group": "C2/c", "property": "spin–orbit splittings at the band edges", "method": {"name": "r²SCAN with spin–orbit coupling", "program": "dft", "known_error": "In our tests on 11 semiconductors with no atom heavier than tellurium, r²SCAN's split-off energies were typically 5% under the measured ones (in Carrier and Wei, arXiv:cond-mat/0403409), while its gaps are usually too narrow, and its spin splittings have had only one test against measurement (Sakano et al., arXiv:1205.3005)."}, "notes": ["The bands, and so the gap, were made self-consistent with spin–orbit coupling, with no atom moved.", "The crystal has an inversion, which with time reversal keeps every level twofold, so no band's spins are split.", "Coordinates of k are in the reciprocal axes of the conventional cell.", "The remaining notes are on the crystal's structure and ground state.", "The gap in r²SCAN+rVV10 is typically 20 to 30% too narrow, by our tests."], "structure": {"cell": {"a": 9.989, "b": 17.112, "c": 13.626, "beta": 100.75}, "sites": [["Cs", "8f", 0.2033, 0.0194, 0.2769], ["Cs", "8f", 0.2184, 0.3781, 0.419], ["Re", "8f", 0.1326, 0.2153, 0.079], ["Re", "8f", 0.1415, 0.2048, 0.89], ["Re", "8f", 0.1511, 0.3422, 0.9773], ["S", "4e", 0, 0.8609, 0.25], ["S", "8f", 0.0077, 0.464, 0.937], ["S", "8f", 0.0418, 0.1799, 0.3268], ["S", "8f", 0.0482, 0.2614, 0.5518], ["S", "8f", 0.1319, 0.0899, 0.9946], ["S", "8f", 0.1481, 0.3431, 0.1535], ["S", "8f", 0.1659, 0.3235, 0.8043]], "relaxed_in": "r²SCAN+rVV10", "starting_structure": "a measured one from the Crystallography Open Database"}, "values": {"r²SCAN_gap_without_the_coupling_eV": 1.59, "r²SCAN_gap_with_the_coupling_eV": 1.55, "valence_top_at": "zone-boundary point k = (0, 1, 0)", "conduction_bottom_at": "near k = (0.25, 1, 0.21)", "valence_spin_splitting_meV": 0, "valence_spin_splitting_coefficient_α_eV_Å": 0, "conduction_spin_splitting_meV": 0, "conduction_spin_splitting_coefficient_α_eV_Å": 0}, "ground_state": {"method": "r²SCAN+rVV10", "program": "dft", "energy_above_hull_meV_per_atom": 0, "magnetic_order": "none"}, "notes_on_the_results": {"notes": ["Without the coupling, neither edge is a threefold level that lies clear of the other bands, so no split-off energy is given."]}, "run_times": {"this_property": ["r²SCAN single point, 2 runs (46 atoms): 12 s (12 k-points) and 25 s (45 k-points) on 16 vCPUs (AMD EPYC).", "r²SCAN single point with band energies, 2 runs (46 atoms, 12 k-points): 23 s (bands at 36 k-points) and 25 s (bands at 15 k-points) on 16 vCPUs (AMD EPYC).", "r²SCAN+SOC single point with band energies (46 atoms, 12 k-points, with a search for the band edges over many further k-points): 61 s on 16 vCPUs (AMD EPYC).", "Together these used 39 vCPU-minutes."]}}